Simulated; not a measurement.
{"formula": "RuMo2S4", "space_group": "P-1", "property": "band gap under pressure", "method": {"name": "r²SCAN, from cells of slightly less and more volume with the shape and atoms relaxed, at 0 K", "program": "dft", "known_error": "In our tests of r²SCAN on nine mostly stiff crystals without moments, the gap's dE/d ln V was on average 1.0 eV from the measured one and its dE/dP 7 meV per GPa, though a soft crystal's error per GPa can be many times that."}, "values": {"gap_slope_with_pressure_meV_per_GPa": -36.8, "gap_slope_with_log_volume_eV": 1.95, "least_direct_gap_slope_with_log_volume_eV": 1.95, "hydrostatic_bulk_modulus_GPa": 53.0}, "structure": {"cell": {"a": 6.477, "b": 6.471, "c": 6.571, "alpha": 94.48, "beta": 91.82, "gamma": 93.96}, "sites": [["Ru", "2i", 0.0918, 0.4474, 0.2662], ["Mo", "2i", 0.0442, 0.2298, 0.9043], ["Mo", "2i", 0.2697, 0.5887, 0.9448], ["S", "2i", 0.1222, 0.8674, 0.7773], ["S", "2i", 0.2101, 0.3819, 0.6205], ["S", "2i", 0.2814, 0.7726, 0.279], ["S", "2i", 0.3661, 0.276, 0.1142]], "relaxed_in": "r²SCAN", "starting_structure": "a guess, made by putting other elements into another crystal's structure, and relaxing or resizing it with learned potentials"}, "ground_state": {"method": "r²SCAN", "program": "dft", "energy_above_hull_meV_per_atom": 5, "band_gap_eV": 0.68, "magnetic_order": "none"}, "notes_on_the_results": {"notes": ["With 2% less and more volume (steps of 0.02 in ln V), and the shape and atoms relaxed, the pressure changes by +1.12 and −1.00 GPa, which is a bulk modulus of 53.0 GPa. Each 1% of volume changes a by 0.30%, b by 0.31% and c by 0.37%, and the angles too.", "The r²SCAN gap changes by −37 meV when squeezed and by +41 meV when stretched, so dE/d ln V is 1.95 eV and dE/dP is −36.8 meV per GPa.", "The gap stays direct, so the least direct gap has nearly the same slope.", "The remaining notes are on the crystal's structure and ground state.", "At its size, the gap in r²SCAN is typically 20 to 40% too narrow, by our tests, and can be under half the real one."]}, "run_times": {"this_property": ["r²SCAN relaxation in a fixed cell, 9 runs (14 atoms, 150 k-points): from 20 s (3 steps) to 34 s (5 steps) on 16 vCPUs (AMD EPYC), summing to 4.2 min.", "r²SCAN single point with band energies, 3 runs (14 atoms, 90 k-points, bands at 94 k-points): 11 to 13 s each on 16 vCPUs (AMD EPYC), summing to 35 s.", "Together these used 76 vCPU-minutes."]}}